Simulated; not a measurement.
{"capacitor": "A film of polar (Pca2₁) Hf₀.₅Zr₀.₅O₂ (001), 8 cation planes thick, at the polar bulk's lattice, on Ti-ended TiN(111) and under Al(111)", "model": "It's a periodic stack at 0 K, which starts as one domain with abrupt, coherent interfaces, though the search may move their outermost anions. The two electrodes' slabs touch across the cell's boundary, which shorts the capacitor. The cell's area is 79.2 Å², each plane has 6 of the film's cations, and the electrodes are strained onto it. The alloy is one ordered arrangement, with the same composition in every layer, so its gap can differ from a random alloy's. Unless a change is named, the film starts stoichiometric, with each face ending in half of a plane of O, one for each outermost cation. Polarisation is counted from the cubic fluorite's, with every O kept between its two planes of cations.", "method": "Plane-wave PAW DFT in VASP 6.6.1 at 520 eV, with 2 irreducible k-points, Gaussian smearing of 0.15 eV and no spin. For each face the learned potential PET-MAD proposed structures, from a basin-hopping search of the registry and the outermost atoms' places, at one orientation of the electrode. Where it found several low ones, they were ranked by three DFT steps each, in a film of 6 cation planes whose middle was held as in the bulk. PET-MAD alone chose the two electrodes' registry on each other. The whole stack's atoms and its third cell vector were then relaxed in r²SCAN+rVV10, with PET-MAD proposing the steps. Every other method is a single point on that structure. A barrier is the distance from the Fermi level to the film's band edge, extrapolated to its outermost cations along the straight line of the electrostatic potential at its middle's atoms, whose slope is the field. In a polar (001) fluorite that line is fitted with a tail from each face, which falls to 31% a plane, so its field is the one that the middle would have without the faces' distortions. r²SCAN+rVV10's edges are those of a crystal that repeats the film's middle, on a Γ-centred mesh and without spin–orbit coupling. Each other method's edges are those, moved by its difference from r²SCAN+rVV10 in the bulk. r²SCAN+rVV10, PBEsol, LDA and RPBE, whose gaps are too small, are each self-consistent in the whole stack, as is TASK, whose gap is wider. The values with HSE06's edges keep r²SCAN+rVV10's potential and Fermi level in the stack. The polarisation is the Berry phase of the crystal that repeats the middle, and the displacement field adds the electrons' response to the film's field, by PBEsol's optical permittivity. A layer's offset is null where it lacks a fifth or more of the bulk's anions. A contact is a pair within 1.2 times the sum of its covalent radii, and isn't a bond where anions lie between two metals.", "known_errors": "These ideal interfaces miss our marks against measured ones, which are rough, oxidised and full of defects. Our 52 barriers with HSE06's edges are a mean of 0.6 eV (28%) off, counting three that we couldn't calculate as wholly wrong, and their changes between electrodes 0.47 eV (94%), with 71% of signs right. In GaN the Fermi level always came out too near the valence band, by up to 1.2 eV. In our own tests, HSE06 in the whole stack differed from its edges alone by a mean of 0.15 eV, and by up to 0.7 (25%). An electrode twice as thick moved two stacks' barriers by up to 0.07 eV (3%), and Quantum ESPRESSO matched VASP's PBEsol barriers to a mean of 0.01 eV (under 1%). The barriers' changes on switching also miss our mark. Eight are a mean of 0.7 eV (130%) from measured ones, which is worse than guessing no change. SrRuO₃'s screening length on BaTiO₃ is 2.1 and 3.4 times two measured ones. An electrode twice as thick moved two stacks' changes by 0.05 eV (14 and 10%). The four built-in voltages that we checked against measurements were a mean of 1.3 V (about 190%) off, and two had the wrong sign. These energies have no measured values to be checked against. Faces of nearly the same energy can have very different barriers, and the search can miss a lower one. Between HfO₂, Hf₀.₅Zr₀.₅O₂ and ZrO₂ on one electrode, beyond the usual shift between those films, 30% of the barriers differed by over 0.25 eV (14% of their mean), and the worst by 2.5 eV, which can reverse the change on switching. So such a difference may come from the face that was found, and not from the film or electrode.", "numerical_checks": {"polarised_upwards": "The relaxation took 8 DFT points, and left a largest force of 0.025 eV/Å. With the faces' tails fitted, r²SCAN+rVV10's voltage across the film, as the top's barrier less the bottom's, is 0.70 V, where a plain line gives 0.49. A single point with spin ended with moments of up to 0.31 µB, on Ti, and an energy 0.075 eV a cell lower. A finer k-mesh moves PBEsol's barriers by up to 0.029 eV (0.7% of its gap), and the voltage across the film from 0.660 to 0.623 V (by 6%). Spin moves r²SCAN+rVV10's barriers by up to 0.018 eV (0.4% of its gap), and the voltage across the film from 0.702 to 0.707 V (by 1%).", "polarised_downwards": "The relaxation took 14 DFT points, and left a largest force of 0.036 eV/Å. With the faces' tails fitted, r²SCAN+rVV10's voltage across the film, as the top's barrier less the bottom's, is 0.92 V, where a plain line gives 0.76. A single point with spin ended with moments of up to 0.28 µB, on Ti, and an energy 0.051 eV a cell lower. A finer k-mesh moves PBEsol's barriers by up to 0.025 eV (0.6% of its gap), and the voltage across the film from 0.799 to 0.768 V (by 4%). Spin moves r²SCAN+rVV10's barriers by up to 0.019 eV (0.4% of its gap), and the voltage across the film from 0.921 to 0.902 V (by 2%)."}, "doubts": ["Some of these results are doubtful; see the notes after them."], "the_film's_bulk": {"lattice": "stress-free", "atoms_in_its_cell": 12, "that_cell's_r²SCAN+rVV10_edges_A": [5.245, 5.035, 5.057], "angles_deg": [90.0, 90.0, 90.0], "gaps_eV": {"r²SCAN+rVV10": 4.59, "PBEsol": 4.03, "LDA": 3.97, "RPBE": 4.14, "TASK": 5.33, "HSE06": 5.75}, "the_polar_phase's_r²SCAN+rVV10_polarisation_across_the_film_uC_per_cm2": 54.7, "its_PBEsol_optical_permittivity": 5.22}, "the_bottom_electrode": {"crystal": "rock-salt TiN", "face": "Ti-ended TiN(111)", "r²SCAN+rVV10_bulk_a_b_c_A": [4.222, 4.222, 4.222], "principal_strains_to_fit_the_film_percent": [1.4, 1.2], "atomic_planes": 7, "atoms_in_its_first_plane": {"Ti": 10}}, "the_top_electrode": {"crystal": "fcc Al", "face": "Al(111)", "r²SCAN+rVV10_bulk_a_b_c_A": [3.984, 3.984, 3.984], "principal_strains_to_fit_the_film_percent": [3.2, -6.9], "atomic_planes": 5, "atoms_in_its_first_plane": {"Al": 12}}, "on_switching": {"about": "Each polarity has its own lowest interfaces, so these include any change in their bonding or registry, which a real electrode may not follow. The effective screening length is ε₀ times the barrier's change over the displacement field's, and is negative where that bonding outweighs the imperfect screening.", "the_bottom_electrode": {"electron_barrier_with_the_polarisation_pointing_away_less_towards_it_eV": {"r²SCAN+rVV10": 0.67, "PBEsol": 0.56, "LDA": 0.55, "RPBE": 0.61, "TASK": 0.8, "the_methods_agree_in_sign": "yes", "PBEsol_on_a_finer_k-mesh": 0.56, "r²SCAN+rVV10_with_spin": 0.65}, "r²SCAN+rVV10_effective_screening_length_A": 0.055}, "the_top_electrode": {"electron_barrier_with_the_polarisation_pointing_away_less_towards_it_eV": {"r²SCAN+rVV10": -0.45, "PBEsol": -0.42, "LDA": -0.43, "RPBE": -0.43, "TASK": -0.56, "the_methods_agree_in_sign": "yes", "PBEsol_on_a_finer_k-mesh": -0.42, "r²SCAN+rVV10_with_spin": -0.45}, "r²SCAN+rVV10_effective_screening_length_A": -0.037}, "built-in_voltage_as_the_top's_electron_barrier_less_the_bottom's_interpolated_to_no_displacement_field_V": {"r²SCAN+rVV10": 0.83, "PBEsol": 0.74, "LDA": 0.68, "RPBE": 0.77, "TASK": 0.93, "the_methods_agree_in_sign": "yes"}, "mean_of_the_two_electron_barriers_upwards_less_downwards_eV": {"r²SCAN+rVV10": 0.56, "PBEsol": 0.49, "LDA": 0.49, "RPBE": 0.52, "TASK": 0.68, "the_methods_agree_in_sign": "yes"}, "energy_polarised_upwards_less_downwards_J_per_m2": {"r²SCAN+rVV10": -0.44, "PBEsol": -0.36, "LDA": -0.32, "RPBE": -0.34, "the_methods_agree_in_sign": "yes", "PBEsol_on_a_finer_k-mesh": -0.34, "r²SCAN+rVV10_with_spin": -0.45}, "r²SCAN+rVV10_voltage_on_the_top_electrode_that_would_make_both_equally_stable_to_first_order_V": 0.42}, "polarised_upwards": {"outcome": "It stays polar, with 112% of the bulk's polarisation across its middle.", "between_the_outermost_cation_planes_A": 17.57, "barriers_at_the_bottom_and_top_eV": {"HSE06's edges on r²SCAN+rVV10's line-up": {"for_electrons": [1.47, 2.17], "for_holes": [4.32, 3.62]}, "r²SCAN+rVV10": {"for_electrons": [1.04, 1.74], "for_holes": [3.58, 2.88]}, "PBEsol": {"for_electrons": [0.85, 1.51], "for_holes": [3.21, 2.55]}, "LDA": {"for_electrons": [0.83, 1.44], "for_holes": [3.17, 2.56]}, "RPBE": {"for_electrons": [0.92, 1.58], "for_holes": [3.25, 2.59]}, "TASK": {"for_electrons": [1.31, 2.1], "for_holes": [4.04, 3.26]}, "PBEsol_on_a_finer_k-mesh": {"for_electrons": [0.86, 1.48], "for_holes": [3.2, 2.58]}, "r²SCAN+rVV10_with_spin": {"for_electrons": [1.02, 1.73], "for_holes": [3.6, 2.89]}}, "upward_field_in_the_film_MV_per_cm": {"r²SCAN+rVV10": 4.0, "PBEsol": 3.8, "LDA": 3.5, "RPBE": 3.8, "TASK": 4.5}, "r²SCAN+rVV10_in_the_middle": {"upward_polarisation_of_its_structure_at_no_field_uC_per_cm2": 61.1, "upward_displacement_field_uC_per_cm2": 63.0, "strain_across_the_film_percent": -0.4}, "r²SCAN+rVV10_cation_planes_from_the_bottom": {"height_A": [0.0, 2.49, 5.02, 7.54, 10.06, 12.58, 15.08, 17.57], "cations'_offset_above_their_layer's_anions_A": [null, 0.3, 0.31, 0.32, 0.32, 0.33, 0.33, null], "that_offset_in_the_bulk_A": [0.29, 0.29, 0.29, 0.29, 0.29, 0.29, 0.29, 0.29], "states_at_the_Fermi_level_per_eV_and_cation": [0.2, 0.0087, 0.00091, 7.6e-05, 7.1e-05, 0.00069, 0.0099, 0.21], "cations'_mean_Bader_charge_e": [2.23, 2.66, 2.67, 2.67, 2.67, 2.67, 2.67, 2.28]}, "r²SCAN+rVV10_interfaces": {"bottom": {"outermost_cations_to_the_electrode's_first_plane_A": 2.8, "that_plane's_buckling_A": 0.14, "outermost_non-metals'_heights_beyond_those_cations_A": {"O": [1.42, 1.46, 1.52, 1.55, 1.69, 1.69]}, "contacts_from_the_film_to_the_electrode": [{"pair": "O–Ti", "per_nm2": 22.7, "shortest_and_mean_A": [2.07, 2.15]}, {"pair": "Zr–Ti", "per_nm2": 12.6, "shortest_and_mean_A": [2.94, 3.43]}, {"pair": "Hf–Ti", "per_nm2": 13.9, "shortest_and_mean_A": [2.96, 3.48]}], "Bader_charge_of_the_electrode's_nearer_half_e_per_nm2": 6.17, "outermost_non-metals'_mean_Bader_charges_e": {"O": -1.4}, "search": "PET-MAD relaxed 192 structures, and DFT tried 4. In J/m² over the chosen one they had 0.05, 0.00, 0.08, 0.08 in r²SCAN+rVV10, roughly, and -0.01, 0.00, 0.02, 0.09 on PET-MAD."}, "top": {"outermost_cations_to_the_electrode's_first_plane_A": 2.41, "that_plane's_buckling_A": 0.27, "outermost_non-metals'_heights_beyond_those_cations_A": {"O": [0.39, 0.4, 0.41, 0.42, 0.42, 0.44]}, "contacts_from_the_film_to_the_electrode": [{"pair": "O–Al", "per_nm2": 7.6, "shortest_and_mean_A": [1.88, 1.89]}, {"pair": "Hf–Al", "per_nm2": 15.1, "shortest_and_mean_A": [2.91, 3.07]}, {"pair": "Zr–Al", "per_nm2": 15.1, "shortest_and_mean_A": [2.94, 3.06]}], "Bader_charge_of_the_electrode's_nearer_half_e_per_nm2": 1.44, "outermost_non-metals'_mean_Bader_charges_e": {"O": -1.47}, "search": "PET-MAD relaxed 192 structures, and DFT tried 4. In J/m² over the chosen one they had 0.00, 0.06, 0.17, 0.24 in r²SCAN+rVV10, roughly, and 0.00, 0.11, 0.13, 0.13 on PET-MAD."}}, "r²SCAN+rVV10_structure": {"formula": "O96Hf24Zr24Al60Ti40N30", "cell_A": [[5.245, 0.0, 0.0], [0.005, 15.105, 0.0], [0.415, 6.237, 41.683]], "only_these_atoms_are_printed": "those from 0.7 Å inside the outermost cations' planes to 3.7 Å outside", "atoms_x_y_z_A": "Ti 3.41 11.96 -2.88; Ti 0.82 10.45 -2.86; Ti 0.74 13.50 -2.84; Ti 3.43 2.86 -2.80; Ti 0.78 4.46 -2.80; Ti 0.69 1.41 -2.78; Ti 3.29 14.99 -2.78; Ti 3.33 8.97 -2.77; Ti 3.39 5.93 -2.75; Ti 0.78 7.44 -2.74; O 4.34 10.53 -1.69; O 1.71 12.01 -1.69; O 4.25 1.28 -1.55; O 1.46 14.93 -1.52; O 4.13 13.53 -1.46; O 1.46 9.04 -1.42; Hf 5.11 15.02 -0.06; Zr 2.53 7.56 -0.03; Zr 2.56 2.47 -0.02; Hf 5.19 4.98 -0.01; Hf 5.22 9.94 0.05; Zr 2.59 12.59 0.07; O 3.47 5.91 0.64; O 0.82 1.52 0.69; Hf 0.26 2.59 17.55; Hf 0.26 12.66 17.55; Zr 2.88 14.94 17.57; Hf 0.26 7.62 17.57; Zr 2.88 4.86 17.59; Zr 2.87 9.90 17.59; O 2.07 1.66 17.96; O 2.05 11.73 17.96; O 4.67 10.88 17.98; O 4.66 0.82 17.99; O 4.66 5.85 17.99; O 2.03 6.66 18.00; Al 4.71 11.06 19.85; Al 2.09 1.52 19.85; Al 2.08 11.59 19.86; Al 4.71 1.02 19.87; Al 4.70 6.03 19.87; Al 2.07 6.53 19.89; Al 3.81 13.61 20.06; Al 3.81 8.55 20.08; Al 1.17 14.06 20.08; Al 1.18 9.02 20.10; Al 1.13 3.96 20.12; Al 3.78 3.56 20.12"}}, "polarised_downwards": {"outcome": "It stays polar, with 84% of the bulk's polarisation across its middle, though at a face it became distorted.", "between_the_outermost_cation_planes_A": 17.48, "barriers_at_the_bottom_and_top_eV": {"HSE06's edges on r²SCAN+rVV10's line-up": {"for_electrons": [0.8, 1.72], "for_holes": [4.91, 3.99]}, "r²SCAN+rVV10": {"for_electrons": [0.38, 1.3], "for_holes": [4.17, 3.25]}, "PBEsol": {"for_electrons": [0.29, 1.09], "for_holes": [3.69, 2.89]}, "LDA": {"for_electrons": [0.28, 1.02], "for_holes": [3.65, 2.91]}, "RPBE": {"for_electrons": [0.31, 1.16], "for_holes": [3.79, 2.94]}, "TASK": {"for_electrons": [0.51, 1.54], "for_holes": [4.77, 3.74]}, "PBEsol_on_a_finer_k-mesh": {"for_electrons": [0.3, 1.06], "for_holes": [3.68, 2.92]}, "r²SCAN+rVV10_with_spin": {"for_electrons": [0.38, 1.28], "for_holes": [4.17, 3.27]}}, "upward_field_in_the_film_MV_per_cm": {"r²SCAN+rVV10": 5.3, "PBEsol": 4.6, "LDA": 4.2, "RPBE": 4.9, "TASK": 5.8}, "r²SCAN+rVV10_in_the_middle": {"upward_polarisation_of_its_structure_at_no_field_uC_per_cm2": -46.0, "upward_displacement_field_uC_per_cm2": -43.6, "strain_across_the_film_percent": 0.3}, "r²SCAN+rVV10_cation_planes_from_the_bottom": {"height_A": [0.0, 2.31, 4.82, 7.36, 9.9, 12.43, 14.98, 17.48], "cations'_offset_above_their_layer's_anions_A": [null, -0.16, -0.24, -0.25, -0.25, -0.25, -0.24, null], "that_offset_in_the_bulk_A": [-0.29, -0.29, -0.29, -0.29, -0.29, -0.29, -0.29, -0.29], "states_at_the_Fermi_level_per_eV_and_cation": [0.32, 0.051, 0.0099, 0.00065, 0.00012, 0.00052, 0.0066, 0.11], "nearest_phase_of_each_pair_of_neighbouring_layers": ["distorted", "polar downwards", "polar downwards", "polar downwards", "polar downwards", "polar downwards", "polar downwards"], "cations'_mean_Bader_charge_e": [1.97, 2.54, 2.64, 2.67, 2.67, 2.67, 2.67, 2.57]}, "r²SCAN+rVV10_interfaces": {"bottom": {"outermost_cations_to_the_electrode's_first_plane_A": 2.64, "that_plane's_buckling_A": 0.19, "outermost_non-metals'_heights_beyond_those_cations_A": {"O": [1.26, 1.27, 1.29, 1.29, 1.44, 1.55]}, "contacts_from_the_film_to_the_electrode": [{"pair": "O–Ti", "per_nm2": 22.7, "shortest_and_mean_A": [2.09, 2.18]}, {"pair": "Hf–Ti", "per_nm2": 12.6, "shortest_and_mean_A": [2.87, 3.27]}, {"pair": "Zr–Ti", "per_nm2": 12.6, "shortest_and_mean_A": [2.88, 3.31]}], "the_film_is_reconstructed_here": "Its atoms under the outermost cations lie up to 0.9 Å from the bulk's sites.", "Bader_charge_of_the_electrode's_nearer_half_e_per_nm2": 5.83, "outermost_non-metals'_mean_Bader_charges_e": {"O": -1.42}, "search": "PET-MAD relaxed 192 structures, and DFT tried 4. In J/m² over the chosen one they had 0.00, 0.08, 0.08, 0.11 in r²SCAN+rVV10, roughly, and 0.00, 0.01, 0.04, 0.08 on PET-MAD."}, "top": {"outermost_cations_to_the_electrode's_first_plane_A": 3.05, "that_plane's_buckling_A": 0.22, "outermost_non-metals'_heights_beyond_those_cations_A": {"O": [1.19, 1.19, 1.19, 1.2, 1.2, 1.2]}, "contacts_from_the_film_to_the_electrode": [{"pair": "O–Al", "per_nm2": 7.6, "shortest_and_mean_A": [1.78, 1.79]}, {"pair": "Zr–Al", "per_nm2": 11.4, "shortest_and_mean_A": [3.32, 3.4]}, {"pair": "Hf–Al", "per_nm2": 11.4, "shortest_and_mean_A": [3.43, 3.47]}], "Bader_charge_of_the_electrode's_nearer_half_e_per_nm2": 3.63, "outermost_non-metals'_mean_Bader_charges_e": {"O": -1.46}, "search": "PET-MAD relaxed 192 structures, and DFT tried 4. In J/m² over the chosen one they had 0.15, 0.00, 0.02, 0.16 in r²SCAN+rVV10, roughly, and -0.02, 0.00, 0.08, 0.08 on PET-MAD."}}, "r²SCAN+rVV10_structure": {"formula": "O96Hf24Zr24Ti40N30Al60", "cell_A": [[5.245, 0.0, 0.0], [0.005, 15.105, 0.0], [0.695, -1.094, 42.001]], "only_these_atoms_are_printed": "those from 0.7 Å inside the outermost cations' planes to 3.7 Å outside", "atoms_x_y_z_A": "N 2.79 7.52 -3.70; Ti 3.66 0.01 -2.74; Ti 1.00 1.51 -2.70; Ti 1.02 13.59 -2.68; Ti 1.03 7.56 -2.66; Ti 3.58 3.03 -2.66; Ti 3.68 5.98 -2.65; Ti 0.96 4.56 -2.60; Ti 3.53 12.07 -2.59; Ti 3.63 9.02 -2.58; Ti 0.99 10.56 -2.54; O 1.90 0.01 -1.55; O 4.48 1.52 -1.44; O 4.38 13.78 -1.29; O 1.81 3.11 -1.29; O 1.82 12.10 -1.27; O 4.46 4.36 -1.26; Zr 2.68 5.02 -0.12; Zr 2.67 10.12 -0.03; Hf 0.11 12.46 -0.02; Hf 0.14 2.77 -0.02; Hf 0.03 7.75 0.02; Zr 3.02 15.04 0.17; O 1.85 4.12 16.78; O 1.86 9.15 16.79; O 1.86 14.20 16.80; Hf 0.12 5.23 17.44; Hf 0.12 0.20 17.47; Hf 0.13 10.26 17.47; Zr 2.74 2.38 17.49; Zr 2.75 12.45 17.51; Zr 2.74 7.41 17.52; O 1.48 11.33 18.67; O 1.49 6.24 18.67; O 4.12 6.26 18.68; O 4.12 1.27 18.68; O 1.49 1.27 18.68; O 4.12 11.31 18.69; Al 1.51 11.39 20.45; Al 1.50 6.31 20.46; Al 4.14 11.41 20.46; Al 4.12 6.32 20.47; Al 4.13 1.31 20.47; Al 1.50 1.31 20.47; Al 2.81 8.78 20.54; Al 2.81 13.85 20.57; Al 0.20 8.81 20.58; Al 0.19 13.89 20.62; Al 2.80 3.77 20.64; Al 0.18 3.77 20.67"}}, "notes_on_the_results": {"doubts": ["The top electrode is strained by up to 6.9%.", "With the film polarised upwards, the top electrode's plane 5, counted from the film, rearranged, with atoms 0.4 Å (rms) from its crystal's sites.", "With the film polarised downwards, the top electrode's plane 5, counted from the film, rearranged, with atoms 0.4 Å (rms) from its crystal's sites."]}, "run_times": ["r²SCAN+rVV10 relaxation of the film's bulk crystal in VASP (12 atoms): 974 s on 32 vCPUs (AMD EPYC).", "r²SCAN+rVV10, PBEsol, LDA, RPBE, TASK band edges of the film's bulk crystal in VASP (12 atoms): 110 s on 32 vCPUs (AMD EPYC).", "HSE06 band edges of the film's bulk crystal in VASP (12 atoms): 2,856 s on 32 vCPUs (AMD EPYC).", "r²SCAN+rVV10 Berry phases and PBEsol optical permittivity of the film's bulk crystal in VASP (12 atoms): 1,084 s on 32 vCPUs (AMD EPYC).", "r²SCAN+rVV10 relaxation of an electrode's bulk crystal in VASP, 2 runs (4 to 8 atoms): 194 to 752 s each on 16 vCPUs (AMD EPYC).", "search for an interface's structure with the learned potential PET-MAD, 4 runs (132 to 142 atoms): 596 to 839 s each on 32 vCPUs (AMD EPYC).", "first relaxation of a capacitor with the learned potential PET-MAD, 16 runs (168 to 274 atoms): 14 to 47 s each on 8 vCPUs (AMD EPYC, Intel Xeon).", "r²SCAN+rVV10 relaxation of a capacitor in VASP, with steps from PET-MAD, 18 runs (168 to 274 atoms): 1,488 to 18,939 s each on 32 vCPUs (AMD EPYC, Intel Xeon).", "search for the contact between two electrodes with the learned potential PET-MAD (130 atoms): 88 s on 32 vCPUs (Intel Xeon).", "r²SCAN+rVV10 single point of a capacitor in VASP, with Bader charges by critic2, 2 runs (274 atoms): 3,535 to 3,806 s each on 32 vCPUs (AMD EPYC).", "PBEsol, LDA, RPBE single points of a capacitor in VASP, 2 runs (274 atoms): 4,049 to 4,301 s each on 32 vCPUs (AMD EPYC).", "PBEsol single point of a capacitor in VASP, 2 runs (274 atoms): 3,091 to 6,841 s each on 32 vCPUs (AMD EPYC, Intel Xeon).", "r²SCAN+rVV10 single point of a capacitor with spin in VASP, 2 runs (274 atoms): 8,872 to 9,003 s each on 32 vCPUs (AMD EPYC).", "TASK single point of a capacitor in VASP, 2 runs (274 atoms): 2,627 to 3,472 s each on 32 vCPUs (AMD EPYC).", "r²SCAN+rVV10 band edges and Berry phase of a crystal that repeats the film's middle in VASP, 2 runs (12 atoms): 84 to 90 s each on 32 vCPUs (AMD EPYC)."]}